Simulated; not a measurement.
{"material": "amorphous Zr₇₆Hf₁₄Ta₁₀ oxide", "nominal_atomic_percent": {"Hf": 4.59, "O": 67.21, "Ta": 3.28, "Zr": 24.92}, "how_its_cells_were_made": "The learned potential PET-MAD-S 1.6 cooled 6 melts of about 100 atoms (starting temperature 3800 to 4200 K) at 83 to 93 K/ps, with its pressure corrected to DFT's, to 45% of their starting temperature, and then to 300 K in a few ps. VASP, in r²SCAN+rVV10 without spin, then relaxed each glass's atoms and volume at 0 K. Springs kept the hot anions from pairing. So fast a quench leaves more disorder than a real glass has, and the composition may really crystallise or unmix.", "cell": "Number 3 of 6. One cell's values scatter about the glass's.", "atoms_in_the_cell": {"Hf": 4, "O": 66, "Ta": 4, "Zr": 24}, "structure": {"method": "A learned potential's quench, last relaxed in r²SCAN+rVV10 by our DFT code.", "cubic_cell_side_angstrom": 10.637, "positions_angstrom": {"Hf": [[9.16, 5.6, 0.78], [4.43, 10.22, 9.9], [4.57, 9.13, 3.69], [9.28, 9.93, 0.22]], "O": [[10.08, 8.65, 6.99], [4.92, 5.11, 1.58], [2.8, 5.39, 7.18], [0.88, 7.76, 8.87], [7.26, 6.72, 1.04], [7.74, 4.0, 3.49], [7.97, 1.22, 3.67], [3.19, 7.21, 10.49], [9.9, 5.86, 7.24], [3.02, 0.43, 0.44], [5.42, 7.74, 2.54], [2.12, 5.15, 1.97], [2.99, 8.0, 4.28], [2.87, 9.84, 2.72], [9.73, 0.51, 5.71], [8.36, 5.77, 9.47], [0.61, 7.44, 4.87], [4.76, 0.63, 3.62], [5.19, 6.38, 7.28], [1.77, 10.07, 5.55], [9.85, 5.31, 4.8], [5.99, 1.45, 6.02], [9.64, 7.82, 0.13], [2.69, 2.42, 3.93], [8.04, 9.47, 1.69], [10.31, 3.68, 9.95], [2.82, 4.77, 9.46], [6.68, 9.62, 3.77], [2.14, 2.51, 9.22], [4.83, 1.65, 9.72], [0.97, 1.98, 1.01], [5.27, 5.52, 9.68], [7.48, 4.46, 6.51], [7.57, 0.99, 8.98], [4.85, 5.8, 4.34], [7.64, 7.28, 7.47], [2.34, 5.29, 4.49], [7.51, 6.82, 4.63], [5.32, 10.38, 8.05], [10.42, 4.28, 2.11], [2.61, 9.89, 8.97], [9.94, 0.9, 9.71], [6.78, 3.46, 9.23], [6.03, 2.28, 1.52], [9.21, 8.91, 4.15], [4.64, 3.42, 7.57], [0.78, 0.55, 3.43], [3.14, 7.83, 7.4], [3.38, 3.02, 1.36], [5.05, 8.51, 5.6], [10.2, 2.77, 4.61], [5.14, 3.41, 4.33], [8.53, 1.27, 1.11], [0.62, 9.79, 0.49], [8.17, 3.83, 0.93], [9.1, 2.45, 7.6], [0.48, 5.87, 0.15], [3.06, 1.82, 6.39], [1.09, 3.28, 6.68], [9.32, 6.62, 2.56], [8.67, 9.34, 9.05], [7.55, 9.91, 6.54], [5.48, 9.95, 0.96], [5.19, 8.09, 9.34], [0.7, 0.37, 7.76], [1.09, 7.65, 2.32]], "Ta": [[4.47, 1.85, 5.03], [8.22, 10.37, 4.83], [2.75, 3.5, 7.72], [3.69, 6.44, 8.73]], "Zr": [[8.65, 2.61, 9.95], [9.21, 0.3, 7.76], [1.04, 1.47, 5.32], [9.4, 7.12, 5.64], [3.55, 6.63, 5.6], [6.83, 5.36, 8.24], [1.4, 3.96, 0.35], [2.42, 1.2, 2.2], [5.99, 8.57, 7.34], [9.81, 3.95, 6.38], [5.14, 3.41, 0.27], [1.2, 7.76, 0.3], [9.47, 7.41, 8.71], [1.48, 9.13, 7.38], [6.67, 4.94, 4.74], [1.38, 0.73, 9.82], [6.71, 0.48, 2.06], [7.67, 7.79, 2.78], [9.07, 2.83, 2.68], [5.98, 1.77, 8.07], [0.64, 5.86, 3.33], [5.32, 6.94, 0.7], [3.6, 4.43, 3.09], [1.24, 9.13, 3.76]]}}, "density": {"method": "The volume that VASP's r²SCAN+rVV10 gave after the learned potential's quench.", "known_error": "It was 4% from the measured density (root mean square) in 45 oxide glasses and dense films.", "g_per_cm3": 6.46}, "thermal_conductivity": {"method": "Calculated by the harmonic theory of Allen and Feldman, in r²SCAN+rVV10 without spin, by our plane-wave PAW DFT code. That relaxed the cell's atoms again at its volume, to 0.003 eV/Å, and found its force constants by perturbation theory, at 500 eV and Γ. They were interpolated to 4×4×4 wavevectors, with the long-ranged forces of the Born charges. A mode's diffusivity sums its couplings to the others by the heat flux, and we gave that sum's delta function a Gaussian's standard deviation of 1.2 meV, which is four spacings of the lower half of the modes. The modes have Bose–Einstein statistics, and the structure is frozen at every temperature. Anharmonicity, the long free paths of sound waves, any electrons' heat and a film's interfaces are left out.", "known_error": "It usually reads low, and it failed its check on films. For about 55 bulk oxide glasses at room temperature, it gave a median 0.8 of the measured value, and 0.65 to 1.1 for eight in ten. About a quarter of those were measured as diffusivities, which we multiplied by our own heat capacities. For 19 oxide and nitride films the median was 0.8 too, but that range was 0.5 to 1.6, and it predicted the changes between one laboratory's films no better than assuming none. In–Zn and In–Ga–Zn oxides read 0.45 to 0.75, and no oxide of Hf or Zr could be checked. Other temperatures are nearly unchecked, and the cold values can be much lower still, as Si₃N₄'s was at 100 K.", "at_300_k_w_per_m_k": 0.985, "along_x_y_and_z_at_300_k_w_per_m_k": [0.898, 1.04, 1.01], "by_temperature_w_per_m_k": {"100 K": 0.463, "150 K": 0.662, "200 K": 0.808, "250 K": 0.911, "300 K": 0.985, "400 K": 1.08, "500 K": 1.13, "600 K": 1.16}}, "dielectric_response": {"method": "Perturbation theory in r²SCAN+rVV10 by our DFT code, on a shifted 2×2×2 mesh, with the ions' part from the harmonic modes at Γ. One soft mode can dominate that part in a cell.", "known_error": "These weren't themselves checked against measurements. In 356 oxide cells both constants were a median 2% above those of a method in VASP, whose static constant erred by about 25% against measured oxides. That one was 1.6 to 1.8 times too high for five of nine films with much La or Zr, and only 0.4 to 0.6 of the four highest measured constants, those of Nb₂O₅, SrTa₂O₆, LaLuO₃ and a bismuth borate.", "electronic_dielectric_constant": 4.72, "static_dielectric_constant": 21.5, "mean_born_charges_e": {"Hf": 4.98, "O": -2.55, "Ta": 5.63, "Zr": 5.25}}, "run_times": ["r²SCAN+rVV10 relaxation, perturbation theory with a field and Allen–Feldman sums in our DFT code (98 atoms): 528 s on 16 vCPUs (AMD EPYC)."]}